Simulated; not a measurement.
{"series": "adsorption of a growth species, as the reaction changes (crystal: AlN; face: (10-10); cover: none)", "what_changes": "the reaction", "about": "These values are gathered from the members' own records, and the series may have further members that aren't given here. A pair of members is compared in the methods that have both. The methods disagree on it if two put it in opposite orders, each by more than any stated margin, and it's otherwise too close to tell if one is within that margin. Signs are counted likewise. A percentage is null where the mean size is within the margin. Agreement between methods doesn't show that they're right.", "quantities": [{"quantity": "the adsorption energy, in eV", "methods_and_checks": ["Plane-wave PAW DFT on slabs in the DFT code, with no zero-point terms. A learned potential proposed the structures, r²SCAN+rVV10 converged them, and any other method is a single point on those. This sort of step hasn't been checked against measurements. Where 17 of our saddles' energies from the gas were set against experiments, mostly for small molecules on silicon and metals, r²SCAN+rVV10 was off by 0.38 eV on average (70% of their mean size), and too low in 16. On the same structures the error was 0.30 eV (55%) in rev-vdW-DF2, 0.28 eV (51%) in RPBE. RPBE has no dispersion term, so can put a state that dispersion binds, as it does a large adsorbed molecule, far too high. The methods' agreement is therefore also counted without it."], "members": [{"member": "AlCH₃(g) → AlCH₃*", "r²SCAN+rVV10": -3.13, "HSE06-D3(BJ)": -3.16, "rev-vdW-DF2": -2.75, "RPBE": -2.36, "ωB97M-V": -2.67}, {"member": "GaCH₃(g) → GaCH₃*", "r²SCAN+rVV10": -2.47, "HSE06-D3(BJ)": -2.54, "rev-vdW-DF2": -2.14, "RPBE": -1.68, "ωB97M-V": -2.26}, {"member": "GaCl(g) → GaCl*", "r²SCAN+rVV10": -2.5, "HSE06-D3(BJ)": -2.59, "rev-vdW-DF2": -2.19, "RPBE": -1.55, "ωB97M-V": -2.41}, {"member": "GaH(g) → GaH*", "r²SCAN+rVV10": -2.53, "HSE06-D3(BJ)": -2.56, "rev-vdW-DF2": -2.18, "RPBE": -1.79, "ωB97M-V": -2.28}, {"member": "InCH₃(g) → InCH₃*", "r²SCAN+rVV10": -2.19, "HSE06-D3(BJ)": -2.29, "rev-vdW-DF2": -1.89, "RPBE": -1.37, "ωB97M-V": -2.08}], "agreement": {"margin": 0.03, "all methods but RPBE": {"on_each_member's_sign": {"agree": 5, "disagree": 0}, "on_each_pair's_order": {"agree": 7, "disagree": 0, "too_close_to_tell": 3}}, "all methods": {"on_each_member's_sign": {"agree": 5, "disagree": 0}, "on_each_pair's_order": {"agree": 7, "disagree": 2, "too_close_to_tell": 1}}, "HSE06-D3(BJ) against r²SCAN+rVV10": {"on_each_member's_sign": {"agree": 5, "disagree": 0}, "on_each_pair's_order": {"agree": 7, "disagree": 0, "too_close_to_tell": 3}, "mean_difference": -0.064, "mean_absolute_difference_as_percent_of_the_mean_size": 2.5, "mean_absolute_difference_in_changes_between_members_as_percent_of_their_mean_size": 10.3}, "rev-vdW-DF2 against r²SCAN+rVV10": {"on_each_member's_sign": {"agree": 5, "disagree": 0}, "on_each_pair's_order": {"agree": 8, "disagree": 0, "too_close_to_tell": 2}, "mean_difference": 0.334, "mean_absolute_difference_as_percent_of_the_mean_size": 13.0, "mean_absolute_difference_in_changes_between_members_as_percent_of_their_mean_size": 10.3}, "ωB97M-V against r²SCAN+rVV10": {"on_each_member's_sign": {"agree": 5, "disagree": 0}, "on_each_pair's_order": {"agree": 7, "disagree": 0, "too_close_to_tell": 3}, "mean_difference": 0.224, "mean_absolute_difference_as_percent_of_the_mean_size": 8.7, "mean_absolute_difference_in_changes_between_members_as_percent_of_their_mean_size": 45.4}, "RPBE against r²SCAN+rVV10": {"on_each_member's_sign": {"agree": 5, "disagree": 0}, "on_each_pair's_order": {"agree": 8, "disagree": 0, "too_close_to_tell": 2}, "mean_difference": 0.814, "mean_absolute_difference_as_percent_of_the_mean_size": 31.7, "mean_absolute_difference_in_changes_between_members_as_percent_of_their_mean_size": 24.2}}}]}